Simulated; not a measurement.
{"material": "monolayer ZrNCl on Al(111)", "family": "contacts to monolayer semiconductors", "design": {"channel": "ZrNCl", "contact": "Al", "face": null}, "system": "monolayer ZrNCl on Al(111)", "channel": "ZrNCl", "contact": "Al", "contact_structure": "fcc", "contact_face": "(111)", "method": "One unstrained sheet on a slab of the contact, relaxed in r²SCAN+rVV10 by our DFT code, with 0.1 eV of Gaussian smearing, from a structure that the learned potential PET-MAD had chosen and relaxed. The free sheet's HSE06 band edges, with spin–orbit shifts from r²SCAN in VASP, are placed by the electrostatic potential at the sheet's innermost atoms. The values are the cells' weighted mean.", "check_against_measurements": {"summary": "Against published spectra of 18 monolayers on clean conductors (such as those of Bruix et al.), hole barriers were 0.20 eV off (root mean square, and 0.64 at worst), and the change from one channel to another 0.13 eV off, while three monolayer transistors' electron barriers (Xing et al. and Liu et al.) were 0.16 to 0.63 eV under the calculated ones. The change from one contact to another is much less sure: in those spectra it was 0.23 eV off, no better than predicting no change (0.20), and in devices, mostly of thicker flakes that were calculated as one sheet, it was 0.34 eV off against 0.42, a gain that rests on one laboratory's series, with only 5 of 14 large calculated changes measured at half their size or more. One more measured contact gave no result, as its relaxation didn't settle. A later comparison, with one spectrum each of MoSSe, WSSe, PtTe₂, phosphorene, arsenene and PbI₂ (such as that of Sakano et al.), was worse: their hole barriers were 0.38 eV off (0.73 for phosphorene), and a change of channel 0.41 eV, against 0.73 for predicting none. Beyond those, only the dichalcogenides of Mo and W, PtSe₂, InSe and GaSe were compared. The other properties, the metallic compounds and most of the other contacts weren't.", "properties": {"electron barrier": {"bar": "missed, with an error of 0.23 eV in a change of contact in spectra, against 0.20 for predicting no change, though it met the bar in devices and, over all the spectra, for a change of channel", "least_change_taken_as_resolved": "0.45 eV"}, "hole barrier": {"bar": "missed, with an error of 0.23 eV in a change of contact in spectra, against 0.20 for predicting no change, though it met the bar in devices and, over all the spectra, for a change of channel", "least_change_taken_as_resolved": "0.45 eV"}}, "failed": {"a barrier's change between two contacts, against spectra": "an error in a change of 0.23 eV, against a bar of 0.40 and 0.20 for predicting no change, though it beat that against devices"}}, "limits": "This is an ideal, clean and static contact to an undoped sheet, unlike a metal that is evaporated straight onto one. The free sheet's edges are moved rigidly, which leaves out the contact's screening of the gap and the mixing of their states. Barriers read from transistors can be far lower. Only pure Fe, Co and Ni have spin, and no charge density wave is looked for, though a contact's free top layer can relax into one. The sheet can shift one thin slab's work function by up to about 0.3 eV.", "definitions": "The electron barrier is the sheet's conduction edge less the Fermi level, and the hole barrier the Fermi level less its valence edge. The spacing is between the two facing planes of atoms. The work of separation parts the two without letting either relax.", "free_sheet": {"structure": "β", "lattice_A": [3.604, 3.604], "ionisation_energy_eV": 7.379, "electron_affinity_eV": 4.498}, "values": {"electron_barrier_eV": 0.196, "hole_barrier_eV": 2.685, "work_function_of_slab_underside_eV": 4.169, "vacuum_level_change_on_adding_sheet_eV": 0.576, "rigid_work_of_separation_J_per_m2": 0.283, "spacing_between_outer_planes_A": 3.535}, "cells": [{"contact_thickness": "4 planes", "contact_strains": [-0.0241, -0.0241], "area_A2": 78.73, "weight": 0.5, "values": {"electron_barrier_eV": 0.195, "hole_barrier_eV": 2.686, "work_function_of_slab_underside_eV": 4.173, "vacuum_level_change_on_adding_sheet_eV": 0.574, "rigid_work_of_separation_J_per_m2": 0.281, "spacing_between_outer_planes_A": 3.532}, "largest_force_eV_per_A": 0.029, "structure_from_learned_potential": {"cell_A": [[-1.802, 9.363, 0.0], [-7.207, -6.242, 0.0], [0.0, 0.0, 30.662]], "symbols": ["Zr", "Zr", "N", "N", "Cl", "Cl", "Zr", "Zr", "N", "N", "Cl", "Cl", "Zr", "Zr", "N", "N", "Cl", "Cl", "Zr", "Zr", "N", "N", "Cl", "Cl", "Zr", "Zr", "N", "N", "Cl", "Cl", "Zr", "Zr", "N", "N", "Cl", "Cl", "Zr", "Zr", "N", "N", "Cl", "Cl", "Al", "Al", "Al", "Al", "Al", "Al", "Al", "Al", "Al", "Al", "Al", "Al", "Al", "Al", "Al", "Al", "Al", "Al", "Al", "Al", "Al", "Al", "Al", "Al", "Al", "Al", "Al", "Al", "Al", "Al", "Al", "Al", "Al", "Al", "Al", "Al", "Al", "Al", "Al", "Al", "Al", "Al", "Al", "Al", "Al", "Al", "Al", "Al"], "positions_A": [[-6.347, -3.631, 21.863], [-4.548, -2.588, 19.254], [-6.348, -3.632, 19.674], [-4.547, -2.589, 21.4], [-6.352, -1.552, 23.662], [-6.346, -1.549, 17.395], [-8.15, -0.511, 21.863], [-6.35, 0.528, 19.252], [-8.151, -0.514, 19.674], [-6.349, 0.528, 21.4], [-8.152, 1.569, 23.662], [-8.147, 1.57, 17.394], [-4.545, -0.508, 21.863], [-2.743, 0.53, 19.251], [-4.546, -0.506, 19.671], [-2.742, 0.528, 21.4], [-4.549, 1.569, 23.662], [-4.546, 1.572, 17.36], [-6.345, 2.61, 21.863], [-4.547, 3.653, 19.251], [-6.343, 2.607, 19.671], [-4.546, 3.652, 21.4], [-6.35, 4.692, 23.661], [-6.349, 4.69, 17.395], [-0.94, -0.509, 21.863], [0.862, 0.529, 19.254], [-0.94, -0.51, 19.674], [0.863, 0.528, 21.4], [-0.944, 1.568, 23.662], [-0.945, 1.573, 17.393], [-2.745, 2.61, 21.862], [-0.945, 3.648, 19.254], [-2.748, 2.608, 19.671], [-0.944, 3.647, 21.4], [-2.747, 4.69, 23.662], [-2.748, 4.69, 17.392], [-4.546, 5.733, 21.863], [-2.745, 6.772, 19.255], [-4.547, 5.733, 19.674], [-2.744, 6.771, 21.4], [-4.549, 7.812, 23.662], [-4.548, 7.817, 17.393], [-0.008, 0.005, 14.076], [-0.905, 4.688, 14.077], [-1.813, 2.097, 14.108], [-2.702, -0.508, 14.096], [-3.608, -3.121, 14.079], [-2.708, 6.765, 14.061], [-3.62, 4.164, 14.098], [-4.51, 1.563, 14.158], [-5.397, -1.039, 14.105], [-6.312, -3.637, 14.082], [-6.32, 3.633, 14.106], [-7.207, 1.034, 14.094], [-7.508, 2.601, 11.734], [-6.607, -2.081, 11.734], [-0.3, 1.56, 11.734], [-1.201, -1.04, 11.734], [-3.904, 5.722, 11.734], [-1.201, 6.242, 11.734], [-2.102, 3.641, 11.734], [-3.003, 1.04, 11.734], [-3.904, -1.56, 11.734], [-4.805, -4.161, 11.734], [-4.805, 3.121, 11.734], [-5.706, 0.52, 11.734], [-6.006, 2.081, 9.372], [-5.105, -2.601, 9.372], [-7.808, 4.161, 9.372], [-1.502, 7.802, 9.372], [-2.402, 5.201, 9.372], [-6.907, -0.52, 9.372], [-0.601, 3.121, 9.372], [-1.502, 0.52, 9.372], [-2.402, -2.081, 9.372], [-5.105, 4.681, 9.372], [-3.303, 2.601, 9.372], [-4.204, 0.0, 9.372], [-4.505, 1.56, 7.0], [-5.406, 6.242, 7.0], [-6.306, 3.641, 7.0], [-7.207, 1.04, 7.0], [-0.901, 4.681, 7.0], [-5.406, -1.04, 7.0], [-6.306, -3.641, 7.0], [0.0, 0.0, 7.0], [-2.703, 6.762, 7.0], [-3.604, 4.161, 7.0], [-1.802, 2.081, 7.0], [-2.703, -0.52, 7.0]]}, "structure_after_dft": {"cell_A": [[-1.802, 9.363, 0.0], [-7.207, -6.242, 0.0], [0.0, 0.0, 30.662]], "symbols": ["Zr", "Zr", "N", "N", "Cl", "Cl", "Zr", "Zr", "N", "N", "Cl", "Cl", "Zr", "Zr", "N", "N", "Cl", "Cl", "Zr", "Zr", "N", "N", "Cl", "Cl", "Zr", "Zr", "N", "N", "Cl", "Cl", "Zr", "Zr", "N", "N", "Cl", "Cl", "Zr", "Zr", "N", "N", "Cl", "Cl", "Al", "Al", "Al", "Al", "Al", "Al", "Al", "Al", "Al", "Al", "Al", "Al", "Al", "Al", "Al", "Al", "Al", "Al", "Al", "Al", "Al", "Al", "Al", "Al", "Al", "Al", "Al", "Al", "Al", "Al", "Al", "Al", "Al", "Al", "Al", "Al", "Al", "Al", "Al", "Al", "Al", "Al", "Al", "Al", "Al", "Al", "Al", "Al"], "positions_A": [[-6.349, -3.632, 21.999], [-4.548, -2.592, 19.39], [-6.349, -3.632, 19.824], [-4.548, -2.592, 21.548], [-6.349, -1.552, 23.804], [-6.348, -1.552, 17.556], [-8.151, -0.512, 21.999], [-6.349, 0.529, 19.389], [-8.151, -0.512, 19.824], [-6.349, 0.529, 21.548], [-8.151, 1.569, 23.804], [-8.15, 1.568, 17.556], [-4.547, -0.511, 21.999], [-2.746, 0.529, 19.389], [-4.547, -0.511, 19.824], [-2.745, 0.529, 21.548], [-4.547, 1.569, 23.804], [-4.547, 1.569, 17.555], [-6.349, 2.609, 21.999], [-4.547, 3.65, 19.389], [-6.349, 2.609, 19.824], [-4.547, 3.65, 21.548], [-6.349, 4.69, 23.804], [-6.35, 4.689, 17.556], [-0.944, -0.511, 21.999], [0.859, 0.529, 19.389], [-0.943, -0.511, 19.824], [0.858, 0.529, 21.548], [-0.944, 1.569, 23.804], [-0.945, 1.57, 17.556], [-2.746, 2.609, 21.999], [-0.944, 3.649, 19.389], [-2.746, 2.609, 19.824], [-0.944, 3.649, 21.548], [-2.746, 4.69, 23.804], [-2.747, 4.689, 17.556], [-4.547, 5.73, 21.999], [-2.746, 6.77, 19.389], [-4.548, 5.73, 19.824], [-2.746, 6.77, 21.547], [-4.547, 7.811, 23.804], [-4.547, 7.812, 17.556], [0.0, 0.0, 14.022], [-0.901, 4.682, 14.022], [-1.803, 2.082, 14.027], [-2.702, -0.518, 14.026], [-3.603, -3.121, 14.022], [-2.702, 6.762, 14.019], [-3.605, 4.161, 14.027], [-4.504, 1.56, 14.024], [-5.403, -1.039, 14.026], [-6.306, -3.641, 14.022], [-6.306, 3.639, 14.026], [-7.205, 1.039, 14.026], [-7.508, 2.601, 11.616], [-6.607, -2.081, 11.616], [-0.3, 1.56, 11.616], [-1.201, -1.04, 11.616], [-3.904, 5.722, 11.616], [-1.201, 6.242, 11.616], [-2.102, 3.641, 11.616], [-3.003, 1.04, 11.616], [-3.904, -1.56, 11.616], [-4.805, -4.161, 11.616], [-4.805, 3.121, 11.616], [-5.706, 0.52, 11.616], [-6.006, 2.081, 9.219], [-5.105, -2.601, 9.219], [-7.808, 4.161, 9.219], [-1.502, 7.802, 9.219], [-2.402, 5.201, 9.219], [-6.907, -0.52, 9.219], [-0.601, 3.121, 9.219], [-1.502, 0.52, 9.219], [-2.402, -2.081, 9.219], [-5.105, 4.681, 9.219], [-3.303, 2.601, 9.219], [-4.204, 0.0, 9.219], [-4.505, 1.56, 6.809], [-5.406, 6.242, 6.809], [-6.306, 3.641, 6.809], [-7.207, 1.04, 6.809], [-0.901, 4.681, 6.809], [-5.406, -1.04, 6.809], [-6.306, -3.641, 6.809], [0.0, 0.0, 6.809], [-2.703, 6.762, 6.809], [-3.604, 4.161, 6.809], [-1.802, 2.081, 6.809], [-2.703, -0.52, 6.809]]}}, {"contact_thickness": "5 planes", "contact_strains": [-0.0241, -0.0241], "area_A2": 78.73, "weight": 0.5, "values": {"electron_barrier_eV": 0.197, "hole_barrier_eV": 2.685, "work_function_of_slab_underside_eV": 4.166, "vacuum_level_change_on_adding_sheet_eV": 0.578, "rigid_work_of_separation_J_per_m2": 0.285, "spacing_between_outer_planes_A": 3.538}, "largest_force_eV_per_A": 0.01, "structure_from_learned_potential": {"cell_A": [[-1.802, 9.363, 0.0], [-7.207, -6.242, 0.0], [0.0, 0.0, 32.993]], "symbols": ["Zr", "Zr", "N", "N", "Cl", "Cl", "Zr", "Zr", "N", "N", "Cl", "Cl", "Zr", "Zr", "N", "N", "Cl", "Cl", "Zr", "Zr", "N", "N", "Cl", "Cl", "Zr", "Zr", "N", "N", "Cl", "Cl", "Zr", "Zr", "N", "N", "Cl", "Cl", "Zr", "Zr", "N", "N", "Cl", "Cl", "Al", "Al", "Al", "Al", "Al", "Al", "Al", "Al", "Al", "Al", "Al", "Al", "Al", "Al", "Al", "Al", "Al", "Al", "Al", "Al", "Al", "Al", "Al", "Al", "Al", "Al", "Al", "Al", "Al", "Al", "Al", "Al", "Al", "Al", "Al", "Al", "Al", "Al", "Al", "Al", "Al", "Al", "Al", "Al", "Al", "Al", "Al", "Al", "Al", "Al", "Al", "Al", "Al", "Al", "Al", "Al", "Al", "Al", "Al", "Al"], "positions_A": [[-6.346, -3.631, 24.194], [-4.548, -2.588, 21.586], [-6.347, -3.632, 22.006], [-4.547, -2.589, 23.731], [-6.352, -1.552, 25.993], [-6.346, -1.549, 19.726], [-8.149, -0.511, 24.195], [-6.35, 0.528, 21.583], [-8.15, -0.514, 22.006], [-6.349, 0.528, 23.731], [-8.151, 1.569, 25.993], [-8.146, 1.57, 19.725], [-4.544, -0.508, 24.194], [-2.742, 0.529, 21.583], [-4.545, -0.506, 22.002], [-2.742, 0.528, 23.731], [-4.548, 1.569, 25.993], [-4.545, 1.572, 19.69], [-6.344, 2.61, 24.194], [-4.546, 3.653, 21.583], [-6.342, 2.607, 22.002], [-4.545, 3.652, 23.731], [-6.35, 4.691, 25.993], [-6.348, 4.69, 19.726], [-0.94, -0.51, 24.195], [0.863, 0.529, 21.586], [-0.939, -0.511, 22.006], [0.864, 0.528, 23.731], [-0.944, 1.568, 25.993], [-0.944, 1.573, 19.724], [-2.745, 2.61, 24.194], [-0.944, 3.648, 21.586], [-2.748, 2.607, 22.002], [-0.944, 3.647, 23.731], [-2.747, 4.689, 25.993], [-2.747, 4.69, 19.724], [-4.546, 5.733, 24.195], [-2.744, 6.772, 21.586], [-4.547, 5.733, 22.006], [-2.744, 6.771, 23.732], [-4.549, 7.812, 25.993], [-4.547, 7.817, 19.724], [-0.01, 0.004, 16.414], [-0.907, 4.686, 16.414], [-1.816, 2.096, 16.445], [-2.704, -0.509, 16.434], [-3.61, -3.122, 16.416], [-2.71, 6.764, 16.397], [-3.623, 4.163, 16.436], [-4.512, 1.562, 16.494], [-5.399, -1.04, 16.444], [-6.315, -3.638, 16.42], [-6.323, 3.632, 16.444], [-7.209, 1.033, 16.432], [-7.508, 2.601, 14.075], [-6.607, -2.081, 14.075], [-0.3, 1.56, 14.075], [-1.201, -1.04, 14.075], [-3.904, 5.722, 14.075], [-1.201, 6.242, 14.075], [-2.102, 3.641, 14.075], [-3.003, 1.04, 14.075], [-3.904, -1.56, 14.075], [-4.805, -4.161, 14.075], [-4.805, 3.121, 14.075], [-5.706, 0.52, 14.075], [-6.006, 2.081, 11.728], [-5.105, -2.601, 11.728], [-7.808, 4.161, 11.728], [-1.502, 7.802, 11.728], [-2.402, 5.201, 11.728], [-6.907, -0.52, 11.728], [-0.601, 3.121, 11.728], [-1.502, 0.52, 11.728], [-2.402, -2.081, 11.728], [-5.105, 4.681, 11.728], [-3.303, 2.601, 11.728], [-4.204, 0.0, 11.728], [-4.505, 1.56, 9.366], [-5.406, 6.242, 9.366], [-6.306, 3.641, 9.366], [-7.207, 1.04, 9.366], [-0.901, 4.681, 9.366], [-5.406, -1.04, 9.366], [-6.306, -3.641, 9.366], [0.0, 0.0, 9.366], [-2.703, 6.762, 9.366], [-3.604, 4.161, 9.366], [-1.802, 2.081, 9.366], [-2.703, -0.52, 9.366], [-3.003, 1.04, 7.0], [-3.904, 5.722, 7.0], [-4.805, 3.121, 7.0], [-5.706, 0.52, 7.0], [-6.607, -2.081, 7.0], [-3.904, -1.56, 7.0], [-4.805, -4.161, 7.0], [-7.508, 2.601, 7.0], [-1.201, 6.242, 7.0], [-2.102, 3.641, 7.0], [-0.3, 1.56, 7.0], [-1.201, -1.04, 7.0]]}, "structure_after_dft": {"cell_A": [[-1.802, 9.363, 0.0], [-7.207, -6.242, 0.0], [0.0, 0.0, 32.993]], "symbols": ["Zr", "Zr", "N", "N", "Cl", "Cl", "Zr", "Zr", "N", "N", "Cl", "Cl", "Zr", "Zr", "N", "N", "Cl", "Cl", "Zr", "Zr", "N", "N", "Cl", "Cl", "Zr", "Zr", "N", "N", "Cl", "Cl", "Zr", "Zr", "N", "N", "Cl", "Cl", "Zr", "Zr", "N", "N", "Cl", "Cl", "Al", "Al", "Al", "Al", "Al", "Al", "Al", "Al", "Al", "Al", "Al", "Al", "Al", "Al", "Al", "Al", "Al", "Al", "Al", "Al", "Al", "Al", "Al", "Al", "Al", "Al", "Al", "Al", "Al", "Al", "Al", "Al", "Al", "Al", "Al", "Al", "Al", "Al", "Al", "Al", "Al", "Al", "Al", "Al", "Al", "Al", "Al", "Al", "Al", "Al", "Al", "Al", "Al", "Al", "Al", "Al", "Al", "Al", "Al", "Al"], "positions_A": [[-6.348, -3.632, 24.308], [-4.547, -2.591, 21.698], [-6.348, -3.632, 22.133], [-4.546, -2.591, 23.856], [-6.348, -1.551, 26.112], [-6.347, -1.551, 19.865], [-8.15, -0.511, 24.307], [-6.348, 0.529, 21.697], [-8.15, -0.511, 22.133], [-6.348, 0.529, 23.856], [-8.15, 1.57, 26.112], [-8.149, 1.569, 19.865], [-4.546, -0.511, 24.308], [-2.744, 0.529, 21.697], [-4.546, -0.51, 22.133], [-2.744, 0.529, 23.856], [-4.546, 1.57, 26.112], [-4.546, 1.569, 19.863], [-6.348, 2.61, 24.308], [-4.546, 3.65, 21.697], [-6.348, 2.61, 22.133], [-4.546, 3.651, 23.856], [-6.348, 4.691, 26.112], [-6.348, 4.689, 19.865], [-0.942, -0.511, 24.307], [0.86, 0.529, 21.698], [-0.942, -0.511, 22.133], [0.86, 0.529, 23.856], [-0.942, 1.57, 26.112], [-0.944, 1.571, 19.865], [-2.745, 2.61, 24.308], [-0.943, 3.65, 21.698], [-2.745, 2.61, 22.133], [-0.943, 3.65, 23.855], [-2.744, 4.691, 26.112], [-2.746, 4.69, 19.865], [-4.546, 5.731, 24.307], [-2.744, 6.771, 21.697], [-4.547, 5.731, 22.133], [-2.744, 6.771, 23.855], [-4.546, 7.811, 26.112], [-4.546, 7.813, 19.865], [-0.0, 0.0, 16.323], [-0.901, 4.682, 16.324], [-1.804, 2.084, 16.331], [-2.702, -0.517, 16.328], [-3.604, -3.121, 16.324], [-2.703, 6.762, 16.32], [-3.607, 4.161, 16.328], [-4.504, 1.56, 16.333], [-5.402, -1.04, 16.33], [-6.306, -3.641, 16.325], [-6.308, 3.638, 16.33], [-7.205, 1.038, 16.327], [-7.508, 2.601, 13.964], [-6.607, -2.081, 13.964], [-0.3, 1.56, 13.964], [-1.201, -1.04, 13.964], [-3.904, 5.722, 13.964], [-1.201, 6.242, 13.964], [-2.102, 3.641, 13.964], [-3.003, 1.04, 13.964], [-3.904, -1.56, 13.964], [-4.805, -4.161, 13.964], [-4.805, 3.121, 13.964], [-5.706, 0.52, 13.964], [-6.006, 2.081, 11.635], [-5.105, -2.601, 11.635], [-7.808, 4.161, 11.635], [-1.502, 7.802, 11.635], [-2.402, 5.201, 11.635], [-6.907, -0.52, 11.635], [-0.601, 3.121, 11.635], [-1.502, 0.52, 11.635], [-2.402, -2.081, 11.635], [-5.105, 4.681, 11.635], [-3.303, 2.601, 11.635], [-4.204, 0.0, 11.635], [-4.505, 1.56, 9.3], [-5.406, 6.242, 9.3], [-6.306, 3.641, 9.3], [-7.207, 1.04, 9.3], [-0.901, 4.681, 9.3], [-5.406, -1.04, 9.3], [-6.306, -3.641, 9.3], [0.0, 0.0, 9.3], [-2.703, 6.762, 9.3], [-3.604, 4.161, 9.3], [-1.802, 2.081, 9.3], [-2.703, -0.52, 9.3], [-3.003, 1.04, 6.934], [-3.904, 5.722, 6.934], [-4.805, 3.121, 6.934], [-5.706, 0.52, 6.934], [-6.607, -2.081, 6.934], [-3.904, -1.56, 6.934], [-4.805, -4.161, 6.934], [-7.508, 2.601, 6.934], [-1.201, 6.242, 6.934], [-2.102, 3.641, 6.934], [-0.3, 1.56, 6.934], [-1.201, -1.04, 6.934]]}}], "notes_on_the_results": {"notes": ["in the slab's own method the sheet's conduction edge lies at −0.06 eV from the Fermi level, so with 0.1 eV of smearing electrons enter that band and hold the Fermi level there; the electron barrier uses HSE06's edge with its spin–orbit shift, which lies at +0.26 eV from that one"]}, "run_times": ["starting structure from the learned potential PET-MAD, 2 runs (90 to 102 atoms): 31 to 49 s each on 16 vCPUs (Intel Xeon).", "r²SCAN+rVV10 relaxation in our DFT code (90 atoms): 370 s on 16 vCPUs (Intel Xeon).", "r²SCAN+rVV10 single point in our DFT code, 2 runs (90 to 102 atoms): 144 to 173 s each on 60 vCPUs (Intel Xeon).", "r²SCAN+rVV10 single points on the whole and its two parts in our DFT code (90 atoms): 175 s on 16 vCPUs (AMD EPYC).", "r²SCAN+rVV10 relaxation in our DFT code (102 atoms): 280 s on 60 vCPUs (AMD EPYC).", "r²SCAN+rVV10 single points on the whole and its two parts in our DFT code (102 atoms): 63 s on 60 vCPUs (AMD EPYC)."]}